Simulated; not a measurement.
{"formula": "GeN2", "space_group": "Pa-3", "property": "electronic permittivity and Born charges", "method": {"name": "HSE06 perturbation theory, with the ions held, on the structure from r²SCAN", "program": "dft", "known_error": "In our tests of HSE06 on 19 crystals without moments, the electronic permittivity was typically 2% from the measured one, and at worst 35% too low."}, "notes": ["The indices and the reflectance, at normal incidence, hold well below the gap and above the vibrations, and the polarisability is by Clausius and Mossotti's relation.", "Tensors have x along a and y in the plane of a and b, and a Born tensor is that of the atom at its site's listed position, with a row for each direction of the field.", "The structure's stability wasn't tested in HSE06.", "The remaining notes are on the crystal's structure and ground state.", "The gap in r²SCAN is typically 20 to 30% too narrow, by our tests."], "values": {"electronic_permittivity": 6.36, "refractive_index": 2.52, "principal_refractive_indices": [2.521, 2.521, 2.521], "birefringence": 0.0, "reflectance_below_the_gap": 0.187, "electronic_polarisability_Å3_per_formula_unit": 3.92, "electronic_permittivity_tensor": [[6.36, 0, 0], [0, 6.36, 0], [0, 0, 6.36]], "born_charges_e": [{"site": "Ge", "mean": 4.16, "tensor": [[4.16, -0.01, -0.09], [-0.09, 4.16, -0.01], [-0.01, -0.09, 4.16]]}, {"site": "N", "mean": -2.08, "tensor": [[-2.08, 0.19, 0.23], [0.23, -2.08, 0.19], [0.19, 0.23, -2.08]]}]}, "structure": {"cell": {"a": 4.678}, "sites": [["Ge", "4a", 0, 0, 0], ["N", "8c", 0.4103, 0.4103, 0.4103]], "relaxed_in": "r²SCAN", "starting_structure": "a calculated one from the Open Quantum Materials Database"}, "ground_state": {"method": "r²SCAN", "program": "dft", "energy_above_hull_meV_per_atom": 325, "magnetic_order": "none"}, "run_times": {"this_property": ["HSE06 single point (12 atoms, 3×3×3 k-mesh): 9 s on 16 vCPUs (AMD EPYC).", "HSE06 DFPT permittivity and Born charges with their ground state (12 atoms, 3×3×3 k-mesh, 6×6×6 k-mesh for the field's response in a reduced basis, 3×3×3 k-mesh for the exact exchange in that response): 91 s on 16 vCPUs (AMD EPYC).", "Together these used 27 vCPU-minutes."]}}